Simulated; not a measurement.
{"formula": "CsZnF3", "space_group": "P6_3/mmc", "property": "orbital make-up of the electronic states", "method": {"name": "r²SCAN, with Löwdin's projections of the states", "program": "our DFT code", "known_error": "In our tests on 61 crystals, our DFT code and VASP agreed within 0.05 eV on a centre and 1 point on a share nine times in ten, but another choice of orbitals often changes a share by 10 to 60% of itself, and typically moves a centre by 0.1 eV, or by 0.3 for an early metal's d and 0.7 for a metal's p."}, "notes": ["Our DFT code projects the states on free atoms' orbitals, made orthogonal by Löwdin's method, and our own script averages over energy, so counts and shares are approximate.", "A shell's centre is the mean energy of the middle 80% of its filled states, over all its element's atoms, and its marks are the means around their 10% and 90% points. Its count includes its share of the bonds, so a formally empty shell has one too.", "What a shell has below the lowest energy that is counted, as in the 2s bands of N, O and F, is left out, so its count can be short.", "In our tests against measurement (in arXiv:1505.05245 and arXiv:2007.11150), r²SCAN put the d states of Zn and Cd 1.6 to 3.2 eV too high.", "Energies are from the valence-band top, and states are counted down to −12 eV, or −17 for Cs 5p and Zn 3d. A shell may have gaps between its marks, so its centre is a mean and needn't be a level. Weight in a distant band can pull a mark far out, and the centre too.", "The shares of the highest filled and the lowest empty state are means over any states that are degenerate with them. Those within 0.3 eV can differ, since a flatter band nearby can outweigh that state.", "The empty d shell of Cs isn't projected on, so the other atoms' shares take in part of that weight.", "These states are calculated without spin–orbit coupling, which would split Cs 5p.", "The remaining notes are on the crystal's structure and ground state.", "The gap of a halide in r²SCAN is typically 25 to 35% too narrow, by our tests."], "caution": "Some of these results are doubtful; see the notes after them.", "structure": {"cell": {"a": 6.266, "c": 5.276}, "sites": [["Cs", "2c", "1/3", "2/3", 0.25], ["Zn", "2a", 0, 0, 0], ["F", "6h", 0.8568, 0.7136, 0.25]], "relaxed_in": "r²SCAN", "starting_structure": "a calculated one, made by putting other elements into a structure from the Materials Project or the Crystallography Open Database and relaxing it with the learned potential PET-OMat"}, "values": {"filled_shells": {"Cs 5p": {"electrons_per_atom": 6.0, "centre_eV": -5.05, "lower_mark_eV": -5.4, "upper_mark_eV": -3.8}, "Zn 3d": {"electrons_per_atom": 10.0, "centre_eV": -2.88, "lower_mark_eV": -4.1, "upper_mark_eV": -0.4}, "F 2p": {"electrons_per_atom": 5.8, "centre_eV": -1.94, "lower_mark_eV": -4.1, "upper_mark_eV": -0.3}}, "shares_within_0.3_eV_of_the_valence_band_top_percent": {"F 2p": 65, "Zn 3d": 34, "the rest": 1}, "shares_within_0.3_eV_of_the_conduction_band_bottom_percent": {"F 2p": 8, "the rest": 92}, "shares_of_the_highest_filled_state_percent": {"F 2p": 66, "Zn 3d": 33, "the rest": 1}, "shares_of_the_lowest_empty_state_percent": {"F 2p": 6, "the rest": 94}}, "ground_state": {"method": "r²SCAN", "program": "our DFT code", "energy_above_hull_meV_per_atom": 18, "magnetic_order": "none"}, "notes_on_the_results": {"notes": ["The highest energy at which Cs 5p holds most of the states is −4.78 eV, with no empty range between that and the next filled states.", "The rest of the states lies in shells that aren't named, such as most elements' outer s, or in no orbital, as between the atoms. At the conduction-band bottom it is so large that the named shells are a poor description. Most metals' empty p shells aren't projected on, so their neighbours' counts and shares take in part of that weight.", "The remaining notes are on the crystal's structure and ground state.", "The crystal lies 18 meV per atom above another structure of this formula, one from our own calculations in space group R-3m."]}, "run_times": {"this_property": ["Our DFT code, r²SCAN single point with density of states (10 atoms, 5×5×5 k-mesh, 1,100-point k-mesh for the density of states): 8 s on 16 vCPUs (Intel Xeon)."]}}